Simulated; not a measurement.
{"formula": "Au(AsF6)F", "space_group": "Imma", "property": "refractive index and optical absorption", "method": {"name": "r²SCAN by independent particles, moved to HSE06's gap, without excitons, local fields, phonons or spin–orbit coupling", "program": "dft", "known_error": "We have no test on magnets, and in our tests on 54 other crystals with direct gaps over 1.2 eV, it missed the refractive index measured below the gap by 3% on average."}, "notes": ["Spin–orbit coupling, which is left out, narrows the band gap by an estimated 0.26 eV, and may move the onsets by as much.", "The onsets share the error of HSE06's gap. We have no test on such magnets, and in our tests on 44 magnetic insulators of 3d metals HSE06 missed the measured gap by 0.7 eV on average.", "Coordinates of k are in the reciprocal axes of the conventional cell.", "The remaining notes are on the crystal's structure and ground state.", "With spin–orbit coupling a gap in r²SCAN is usually too narrow, so it needn't be nearer the real one than the gap without.", "r²SCAN can choose the wrong magnetic order, or give one to a crystal that really has none."], "caution": "Some of these results are doubtful; see the notes after them.", "structure": {"cell": {"a": 7.406, "b": 11.094, "c": 6.972}, "sites": [["Au", "4c", 0.25, 0.25, 0.25], ["As", "4a", 0, 0, 0], ["F", "4e", 0, 0.25, 0.3691], ["F", "8h", 0, 0.0105, 0.2457], ["F", "16j", 0.1672, 0.1121, 0.9884]], "relaxed_in": "r²SCAN", "starting_structure": "a guess, made by putting other elements into another crystal's structure, and relaxing or resizing it with learned potentials"}, "values": {"refractive_index_at_long_wavelengths": 1.57, "electronic_permittivity": 2.46, "refractive_index_at_589_nm": 1.66, "refractive_index_at_589_nm_by_polarisation": {"along a": 1.92, "along b": 1.5, "along c": 1.52}, "birefringence_at_long_wavelengths": 0.24, "birefringence_at_589_nm": 0.421, "abbe_number": null, "onset_of_direct_absorption_at_1_per_μm_eV": 2.73, "onset_above_band_gap_eV": 0.1, "onset_of_direct_absorption_at_10_per_μm_eV": 2.75, "direct_absorption_at_589_nm_per_μm": 0, "efficiency_of_an_ideal_solar_cell_0.5_μm_thick_by_direct_absorption_percent": 5.1}, "ground_state": {"method": "r²SCAN", "program": "dft", "energy_above_hull_meV_per_atom": 16, "magnetic_order": "antiferromagnetic"}, "notes_on_the_results": {"notes": ["Every transition is moved up by 1.61 eV, which makes the least direct gap 2.73 eV, as in HSE06. The band gap in HSE06 is 2.64 eV, and without phonons nothing is absorbed between the two.", "The transition across r²SCAN's least direct gap, at the zone-boundary point k = (0.5, 0, 0.5), is weak: its Kane energy 2|p|²/m is 0.11 eV, as a mean over polarisations (0.31 along a, 0.00 along b and 0.02 along c). No transition at that point up to 3.0 eV higher has a mean Kane energy of 1 eV. But absorption is strong just above that gap, so the transition across the least direct gap doesn't describe the edge.", "The polarisations' onsets lie close together: their spread, from where one reaches 1 per μm to where all do, is 0.06 eV.", "Up to 10 eV, the mean ε₂, smoothed by 0.1 eV, has 5 peaks, of which the lowest in energy and the most prominent are 2.7 at 2.8 eV, 1.5 at 4.0 eV, 0.72 at 4.9 eV and 0.97 at 6.0 eV.", "The mean index rises by 0.1943 from 656 to 486 nm, for an Abbe number of 3.4, which doesn't count, since the crystal absorbs at or near those wavelengths.", "Sunlight (AM1.5G) offers 4.6 mA/cm² above the band gap of 2.64 eV, of which a film 500 nm thick on a mirror, with no reflection at its front, absorbs 2.4 by direct transitions. With only the radiative loss of a perfect absorber with that gap, a film's efficiency would be 5.1%. That is as uncertain as the absorption near the edge.", "The shift exceeds the gap that it corrects, so the strength of the absorption near the edge is uncertain. Where that absorption is strong, the index is uncertain too, even at long wavelengths. In a magnet one shift for all transitions is crude, and those within an ion's own shell, which colour many such crystals, are missing. If p, d or f levels of Au form a band edge, spin–orbit coupling mixes them, which can brighten a weak or forbidden transition, though not one that parity forbids.", "The remaining notes are on the crystal's structure and ground state.", "Another structure of this formula, one built by analogy with a form of HgAsF₇, in space group P2_1/c, lies 13 meV per atom below the crystal.", "Without a U, the gap in r²SCAN of a compound with moments on an open d shell can be several times too narrow."]}, "run_times": {"this_property": ["HSE06 single point with band energies (18 atoms, 3×3×3 k-mesh, bands at 4 k-points, spin-polarised): 42 s on 16 vCPUs (AMD EPYC).", "r²SCAN single point with independent-particle optics (18 atoms, 144 k-points, 36-point k-mesh for the optics, 142 bands, k·p interpolation between the k-points, spin-polarised): 51 s on 16 vCPUs (AMD EPYC).", "r²SCAN single point with independent-particle optics (18 atoms, 144 k-points, 1 k-point for the optics, 25 empty bands, spin-polarised): 33 s on 16 vCPUs (AMD EPYC).", "Together these used 34 vCPU-minutes."]}}